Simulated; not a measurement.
{"formula": "Hf3Mn2Ni", "space_group": "P4/mmm", "property": "electric field gradients and quadrupole couplings", "method": {"name": "r²SCAN", "program": "our DFT code", "known_error": "In our tests on 74 crystals, none a known magnet or with a U, 83 quadrupole couplings lay typically 10% from the measured ones, but small ones can be far off, and in four salts with nearly degenerate d orbitals Fe's Mössbauer splittings were mostly 1.6 to 3 times too large."}, "notes": ["The gradients are for atoms at rest. Vzz is the tensor's principal value of largest size. A coupling is the size of eQVzz/h, for the isotope's tabulated quadrupole moment Q (Stone, IAEA, INDC(NDS)-0833, 2021). A site's number counts its element's sites in the structure's order.", "Spin–orbit coupling is left out, which can move the gradients at and beside Hf. In our tests it moved some heavy elements' by next to nothing, and Bi's in Bi₂Se₃ by over half.", "The gradient at Ni is less sure than the known error says. In our repeats of gradients over 0.3 × 10²¹ V/m² that passed our other checks, our DFT code's and VASP's sizes differed by over a quarter at 17 of 48 sites of Ni and 12 of 44 of Ir, against 4% of all others.", "The gradients are those of the magnetic state, whose order, uneven filling of the orbitals or slight distortion can give a site a gradient or an asymmetry that the structure's symmetry forbids. Where it makes a site's atoms differ, the largest is given. An NQR line leaves out the hyperfine field of that order, which would split it."], "caution": "Some of these results are doubtful; see the notes after them.", "values": {"sites": {"Hf1": {"Vzz_1e21_V_per_m2": -5.61, "asymmetry": 0.0, "isotope": "177Hf", "quadrupole_coupling_size_MHz": 457, "highest_NQR_line_MHz": 98.0}, "Hf2": {"Vzz_1e21_V_per_m2": 10.6, "asymmetry": 0.0, "isotope": "177Hf", "quadrupole_coupling_size_MHz": 861, "highest_NQR_line_MHz": 185}, "Mn": {"Vzz_1e21_V_per_m2": 1.57, "asymmetry": 0.0, "Vzz_axis": "along c", "isotope": "55Mn", "quadrupole_coupling_size_MHz": 12.5, "highest_NQR_line_MHz": 3.75}, "Ni": {"Vzz_1e21_V_per_m2": -2.76, "asymmetry": 0.0, "isotope": "61Ni", "quadrupole_coupling_size_MHz": 10.8, "highest_NQR_line_MHz": 5.4}}}, "structure": {"cell": {"a": 3.163, "c": 9.352}, "sites": [["Hf", "1a", 0, 0, 0], ["Hf", "2g", 0, 0, 0.328], ["Mn", "2h", 0.5, 0.5, 0.1734], ["Ni", "1d", 0.5, 0.5, 0.5]], "relaxed_in": "r²SCAN", "starting_structure": "a calculated one from the Alexandria database"}, "ground_state": {"method": "r²SCAN", "program": "our DFT code", "energy_above_hull_meV_per_atom": 112, "magnetic_order": "ferromagnetic", "kind_of_order_is_decided_in_this_method": false}, "notes_on_the_results": {"notes": ["By Löwdin's projections, Mn's d orbitals hold 6.03 electrons, and dxy + dx²−y² − (dxz + dyz)/2 − dz² is −0.02, with z along the axis of Vzz. These counts move charge from anions to cations, so they compare only between sites with like neighbours, and to about 0.03 electron. A positive imbalance makes Vzz more positive, but uneven p orbitals, which aren't counted, often outweigh it.", "At Hf1, Hf2 and Ni, a coarser mesh of k-points may change the gradient by up to a quarter, or by 0.04 × 10²¹ V/m² where it is small.", "The remaining notes are on the crystal's structure and ground state.", "The magnetic order is undecided, since the lowest states are too close to rank with confidence. DFT often gives a metal weak moments that the real one lacks, so this one's may not be real."]}, "run_times": {"this_property": ["Our DFT code, r²SCAN single point with electric field gradients, 2 runs (6 atoms, spin-polarised): 59 s (1,960 k-points) and 1.9 min (4,056 k-points) on 16 vCPUs (AMD EPYC).", "Our DFT code, r²SCAN single point (6 atoms, 968 k-points, spin-polarised): 2.5 min on 4 vCPUs (AMD EPYC).", "Together these used 56 vCPU-minutes."]}}